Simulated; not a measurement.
{"formula": "AgPdTe3", "space_group": "P-1", "property": "Bader charges", "method": {"name": "r²SCAN+rVV10, with Bader's analysis of the density", "program": "our DFT code", "known_error": "In our tests on over 100 crystals, our DFT code's and VASP's mean charges of an element differed by 0.01 e in the median, and by about 0.3 e at most, in perchlorates, where our DFT code's match a calculation with all the electrons."}, "notes": ["Sites are numbered by element in the order of the structure's list, and are given only where an element's atoms differ by 0.05 e or more.", "A Bader charge is not an oxidation state: in a salt it's usually smaller, and in an alloy it also counts how the atoms share the space.", "Our own script averages the atoms' charges, and gives any maximum of the density on a bond between two like atoms of a non-metal or metalloid to those atoms.", "Electrons between the atoms, as in an electride, count as an atom's unless the density has a maximum there.", "The values leave out spin–orbit coupling."], "structure": {"cell": {"a": 6.716, "b": 6.687, "c": 7.198, "alpha": 110.7, "beta": 98.81, "gamma": 113.88}, "sites": [["Ag", "2i", 0.1055, 0.3446, 0.4591], ["Pd", "2i", 0.3377, 0.8258, 0.1627], ["Te", "2i", 0.1243, 0.3481, 0.0803], ["Te", "2i", 0.2686, 0.0232, 0.5269], ["Te", "2i", 0.471, 0.7347, 0.8279]], "relaxed_in": "r²SCAN+rVV10", "starting_structure": "a calculated one from the Alexandria database"}, "values": {"mean_charges_e": {"Ag": 0.11, "Pd": -0.15, "Te": 0.01}, "charges_of_unlike_sites_e": {"Te1": -0.02, "Te2": -0.02, "Te3": 0.08}, "mean_basin_volumes_Å3": {"Ag": 21.4, "Pd": 18.4, "Te": 29.9}}, "ground_state": {"method": "r²SCAN+rVV10", "program": "our DFT code", "energy_above_hull_meV_per_atom": 57, "magnetic_order": "none"}, "run_times": {"this_property": ["Our DFT code, r²SCAN+rVV10 single point with Bader charges (10 atoms, 392 k-points): 28 s on 16 vCPUs (AMD EPYC)."]}}